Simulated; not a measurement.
{"formula": "Hf4SnC2S", "space_group": "P-6m2", "property": "Bader charges", "method": {"name": "r²SCAN, with Bader's analysis of the density", "program": "our DFT code", "known_error": "In our tests on over 100 crystals, our DFT code's and VASP's mean charges of an element differed by 0.01 e in the median, and by about 0.3 e at most, in perchlorates, where our DFT code's match a calculation with all the electrons."}, "notes": ["Sites are numbered by element in the order of the structure's list, and are given only where an element's atoms differ by 0.05 e or more.", "A Bader charge is not an oxidation state: in a salt it's usually smaller, and in an alloy it also counts how the atoms share the space.", "Our own script averages the atoms' charges, and gives any maximum of the density on a bond between two like atoms of a non-metal or metalloid to those atoms.", "Electrons between the atoms, as in an electride, count as an atom's unless the density has a maximum there.", "The values leave out spin–orbit coupling."], "values": {"mean_charges_e": {"Hf": 1.74, "Sn": -0.99, "C": -2.28, "S": -1.43}, "charges_of_unlike_sites_e": {"Hf1": 1.86, "Hf2": 1.63}, "mean_basin_volumes_Å3": {"Hf": 13.0, "Sn": 27.8, "C": 14.3, "S": 20.2}}, "structure": {"cell": {"a": 3.349, "c": 13.253}, "sites": [["Hf", "2g", 0, 0, 0.3639], ["Hf", "2h", "1/3", "2/3", 0.1801], ["Sn", "1a", 0, 0, 0], ["C", "2i", "2/3", "1/3", 0.2719], ["S", "1d", "1/3", "2/3", 0.5]], "relaxed_in": "r²SCAN", "starting_structure": "a calculated one from the Open Quantum Materials Database"}, "ground_state": {"method": "r²SCAN", "program": "our DFT code", "energy_above_hull_meV_per_atom": 0, "magnetic_order": "none"}, "run_times": {"this_property": ["Our DFT code, r²SCAN single point with Bader charges (8 atoms, 900 k-points): 43 s on 4 vCPUs (AMD EPYC)."]}}